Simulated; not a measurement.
{"formula": "ZnBeSi2N4", "space_group": "I-4", "property": "point defect", "of": {"defect": "Li on Zn's site"}, "method": {"name": "HSE06 supercell at one k-point, with the atoms held where r²SCAN left them after a search in PBEsol, and corrected for its size", "program": "VASP 6.6.1, with our DFT code for the band gap and the permittivities, and pydefect 0.10.1 for the correction", "known_error": "Only two deep acceptors' levels were checked, which were 0.06 and 0.13 eV deeper than measured; it binds localised holes less deeply than our study in r²SCAN, by up to 2 eV in the widest gaps."}, "notes": ["Charges from +1 to −1 were calculated, in a supercell of 96 atoms whose images lie 9.9 Å apart. There, at one mean-value k-point, away from Γ, VASP relaxed eight defect structures with PBEsol, and then, with r²SCAN, the best at each charge that the defect held. A relaxation stops, often at its first step in the second functional, once it is predicted to gain under 4 meV more in the first or 8 meV in the second, and that gain is counted. One that runs out of steps may have up to 50 meV left. The size correction (after Kumagai and Oba) uses a static permittivity of 8.7 to 9.1 by axis.", "Only the nearest neighbours are listed, so longer bonds may be left out.", "The remaining notes are on the crystal's structure and ground state.", "The gap in r²SCAN is typically 20 to 30% too narrow, by our tests."], "caution": "Some of these results are doubtful; see the notes after them.", "values": {"host_band_gap_eV": 4.79, "stable_charges": [0, -1], "further_charges_may_be_stable": true, "transition_levels": [{"charges": "0/-1", "above_valence_band_eV": 0.77, "below_conduction_band_eV": 4.02}]}, "structure": {"cell": {"a": 4.24, "c": 8.256}, "sites": [["Zn", "2a", 0, 0, 0], ["Be", "2c", 0, 0.5, 0.25], ["Si", "2b", 0, 0, 0.5], ["Si", "2d", 0, 0.5, 0.75], ["N", "8g", 0.219, 0.2311, 0.6336]], "relaxed_in": "r²SCAN", "starting_structure": "a calculated one from the Open Quantum Materials Database"}, "ground_state": {"method": "r²SCAN", "program": "our DFT code", "energy_above_hull_meV_per_atom": 51, "magnetic_order": "none"}, "notes_on_the_results": {"notes": ["VASP then ran HSE06 on two of the defect's structures and on the perfect cell, with the atoms held. Those are the states that were stable in r²SCAN or might become so, and the hybrid hasn't tested any other charge. The valence-band top is the perfect cell's highest level, moved by r²SCAN's step from its k-point to the true top, and the gap of 4.8 eV is HSE06's by our DFT code.", "As the Fermi level rises through the gap, the defect's charge goes from 0 to −1. (0/−1) lies 0.77 eV above the valence-band top and 4.02 eV below the conduction-band bottom. No positive state was found to be stable in the gap (but no starting structure put a second hole into the first one's distortion).", "Counting from the valence-band top, the study from r²SCAN's energies, in the same gap, has (0/−1) at 1.03 eV. That study's energy at a charge of 0 isn't plain r²SCAN's, whose self-interaction tends to spread a carrier. The trapped hole's energy is taken from its orbital, as calculated in the same structure without that carrier.", "At a charge of −1, it has 4 N at 1.97 Å, where Zn had 4 N at 1.98 Å. At a charge of 0, with one unpaired electron and 59% of the atoms' spin on one N, it has 4 N at 1.93 to 2.18 Å, where Zn had 4 N at 1.98 Å.", "With self-interaction taken out, the study in r²SCAN traps a hole 1.03 eV from the valence-band top, at a charge of 0. Methods can differ by half an eV or more on such a carrier, even on one structure.", "HSE06 often makes so wide a gap too narrow, by a few tenths of an eV or, in the widest, by over 2 eV, so levels may lie further from one edge or both than is given, and one just inside the true gap may be missed."]}, "run_times": {"this_property": ["Our DFT code, r²SCAN single point (8 atoms, 128 k-points): 6 s on 4 vCPUs (Intel Xeon Platinum 8259CL).", "Our DFT code, HSE06 single point with band energies (8 atoms, 75 k-points, bands at 3 k-points): 19 s on 16 vCPUs (AMD EPYC).", "Our DFT code, r²SCAN single point with band energies (8 atoms, 245 k-points, bands at 4 k-points): 7 s on 4 vCPUs (AMD EPYC).", "Our DFT code, r²SCAN DFPT Γ-point phonons, permittivity and Born charges with their ground state (8 atoms, 128 k-points, further k-points of its own for the field's response): 12 s on 16 vCPUs (AMD EPYC).", "pydefect, finite-size charge corrections, 11 runs: 2 to 3 s each on 4 vCPUs, summing to 27 s.", "Its runs, timed or not, include those on the perfect crystal, and the semilocal search for the defect's structures."]}}